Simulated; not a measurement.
{"material": "amorphous SiO₂/largely crystalline HfO₂ with an oxide layer of 50% Yb and 50% Zr, at 3.6×10¹⁴ cations/cm²", "family": "thinner and thicker dipole layers between amorphous silica and largely crystalline hafnia", "design": {"dopant": "Zr", "codopant": "Yb", "share": 50, "cations": 4}, "added_cations_1e14_per_cm2": {"Yb": 1.81, "Zr": 1.81}, "method": "Learned potentials made this structure. NEP89 quenched the two films, and PET-MAD relaxed them, and then, with every mass set to 25 u, melted the middle of the stack at 5000 K, held it at 3200 K for 4.5 ps, cooled it to 1400 K in 9 ps and then to 100 K, and relaxed it. r²SCAN in VASP at 420 eV (PAW, Γ point, dipole correction) then relaxed it for up to 12 steps, towards 0.12 eV/Å. Atoms tagged 0 stayed where the potentials put them, and those tagged 2 moved as one body. A threshold shift is the vacuum step of a blank, which is the same stack with a layer of HfO₂, less this stack's. The learned potential is poor for open 4f shells, so it melted Lu in place of Yb, and only the DFT relaxation tells the two apart. There Yb is trivalent, with its 4f electrons held in the core, so their levels are left out of the gap. Our DFT code has no PAW file of Eu, Gd or Yb with 4f in the core, so VASP calculated these cells. The undoped ones are our DFT code's. The blank's layer has as many cations as this one. What HSE06 adds to the blank is taken from a blank with eight. No cell was tested for whether bonds still join the silica to the hafnia.", "check_against_measurements": "At this dose the method failed its check. With La, Al and Y, mean shifts from the blank were 0.165 V off, where predicting no shift gives 0.166, though the three came out in the measured order. From the stack with no layer, which wasn't the check's zero, they were 0.05 V off. The measured values were interpolated or scaled from other doses, and the other elements and quantities are unchecked at this one. No measured shift was compared for Yb. No measured shift was compared for Zr.", "limits": "There is no silicon channel, gate metal or fixed charge, and the layer was put at the interface by hand. The potentials have no explicit long-range electrostatics. PET-MAD's energies favour large dipoles more than r²SCAN's do, so it probably exaggerates differences between layers. The slab's free faces can set its gap. The melt's height is fixed by an assumed volume for each oxide, which the added thickness mostly repeats.", "note": "This is one small glass. Its step scatters from glass to glass by 0.6 to 1.2 V, depending on the layer, so only the mean of many is a prediction. A state's shares are of its weight inside VASP's PAW spheres, and another division would give other shares.", "zero_of_the_shifts": "The blank only adds HfO₂ to HfO₂, which should shift nothing, yet its vacuum step lies 0.21 ± 0.05 V from that of the stack with no layer, for an unknown cause. So the zero of these shifts is unsure by about that much, and those from the blank were mostly more negative than the measured ones. This layer's mean shift is negative from the blank and positive from the stack with no layer, so the calculation doesn't show which way it moves a threshold.", "threshold_shift_of_all_cells_V": {"mean": -0.121, "standard_error": 0.069, "cells": 128, "mean_from_the_stack_with_no_layer": 0.092}, "r2SCAN": {"vacuum_step_hafnia_less_silica_eV": -1.716, "slab_gap_eV": 3.344, "highest_filled_state_shares": {"O": 0.98, "Si": 0.02, "Hf": 0.0, "Yb": 0.0, "Zr": 0.0}, "lowest_empty_state_shares": {"O": 0.14, "Si": 0.0, "Hf": 0.85, "Yb": 0.0, "Zr": 0.01}, "threshold_shift_V": 0.269, "largest_force_left_eV_per_angstrom": 0.07, "dopants": {"Yb": {"effective_coordination_number": 4.96, "oxygen_bond_angstrom": 2.165, "share_of_its_oxygens_on_Si": 0.64, "share_of_its_oxygens_on_Hf": 0.73}, "Zr": {"effective_coordination_number": 5.31, "oxygen_bond_angstrom": 2.101, "share_of_its_oxygens_on_Si": 0.36, "share_of_its_oxygens_on_Hf": 0.73}}, "Si_O_Si_bridges": 42, "oxygens_on_one_Si": 11, "O_O_bonds": 0}, "structure_from_the_learned_potentials": {"cell_angstrom": [10.5, 10.5, 28.0], "elements": "O Si O O O O Si O O O Si O O Si O O Si Si Si O O Si O O O Si Si O Si O O O Si O O Si Si O O Si O Si O Si O O O O Si Si O O Si O O Si O O Si O O O O O O O Si O O O Si O O O Hf O O O O O Hf O O Hf O O Hf O O O Hf O O O Hf O O O Hf O Hf O O O O O O O O O O O Hf O O Hf Hf Hf O O Hf O O Hf Hf Hf Hf Hf Hf Hf O O O Hf Hf Hf O O O O O O Hf O Yb Zr Zr Yb O O O O O O O", "tags": "01001000101100110111010010110011010010011000100000010010000101110110111111221222111211221221211221211122211212222211212222212122211111112111121211111111111", "positions_angstrom": [[7.891, 5.193, 6.523], [9.362, 1.801, 10.56], [6.822, 0.282, 8.253], [1.609, 0.13, 8.203], [1.86, 1.746, 10.497], [0.536, 1.276, 6.082], [8.693, 3.921, 7.187], [8.406, 7.182, 8.224], [3.3, 9.195, 11.83], [0.491, 7.145, 8.116], [9.002, 4.673, 10.318], [7.828, 1.763, 10.058], [2.058, 3.404, 5.573], [9.74, 7.282, 9.163], [9.883, 6.078, 10.234], [6.765, 8.819, 10.287], [4.563, 2.6, 8.462], [2.117, 8.076, 11.616], [3.803, 4.155, 13.73], [7.67, 5.029, 11.087], [5.439, 8.671, 7.956], [9.742, 9.395, 11.387], [3.94, 5.146, 5.434], [1.858, 6.798, 5.844], [3.056, 3.668, 12.312], [4.308, 0.776, 6.133], [8.795, 7.12, 15.312], [0.701, 8.893, 11.87], [6.03, 9.64, 9.106], [7.02, 7.79, 6.05], [5.784, 10.13, 12.279], [3.91, 1.231, 12.031], [7.302, 1.797, 8.519], [9.664, 8.739, 9.883], [4.41, 7.724, 5.688], [0.564, 7.515, 6.52], [6.81, 8.784, 11.938], [9.622, 7.086, 5.892], [4.414, 2.258, 5.384], [3.136, 2.496, 11.206], [9.669, 0.533, 11.53], [1.221, 1.483, 9.006], [6.127, 2.892, 8.559], [3.434, 6.524, 6.17], [4.853, 5.414, 13.622], [3.928, 3.719, 7.507], [5.436, 10.142, 5.776], [4.317, 1.161, 7.724], [8.194, 6.815, 6.644], [3.628, 3.622, 5.918], [8.135, 2.38, 7.235], [2.717, 4.7, 14.856], [0.884, 2.815, 6.502], [3.536, 6.479, 7.78], [10.137, 1.411, 9.196], [1.424, 10.497, 6.581], [8.848, 4.271, 8.748], [2.868, 0.084, 5.845], [5.616, 8.594, 6.339], [9.708, 3.326, 11.021], [0.703, 9.109, 6.263], [6.12, 7.546, 12.662], [4.524, 2.809, 14.267], [4.751, 10.329, 9.868], [10.112, 3.799, 6.414], [4.101, 2.787, 9.977], [2.59, 6.29, 9.121], [1.507, 2.741, 8.018], [2.226, 4.92, 9.666], [8.412, 8.927, 12.245], [4.37, 10.28, 11.409], [2.403, 7.613, 10.04], [1.403, 5.859, 16.84], [7.329, 6.656, 14.771], [10.128, 0.454, 21.086], [8.38, 9.838, 20.8], [10.069, 0.543, 18.94], [6.628, 9.516, 22.611], [8.379, 7.114, 20.607], [8.376, 1.865, 20.6], [7.881, 2.722, 15.538], [1.254, 0.381, 16.973], [1.108, 8.428, 16.484], [4.877, 8.369, 22.188], [10.16, 5.856, 18.969], [6.657, 0.807, 18.945], [1.377, 8.37, 22.192], [1.376, 4.592, 20.802], [8.964, 6.289, 16.769], [4.877, 9.839, 20.797], [8.377, 3.116, 22.186], [3.025, 0.881, 18.979], [8.378, 4.59, 20.8], [3.266, 0.238, 14.834], [8.459, 7.197, 18.546], [3.128, 1.823, 22.556], [3.132, 7.075, 22.564], [9.997, 3.083, 18.637], [6.627, 5.703, 21.091], [7.371, 3.154, 17.411], [4.866, 6.998, 18.301], [3.216, 8.332, 18.164], [4.875, 4.591, 20.801], [6.624, 7.075, 22.559], [6.626, 1.824, 22.554], [3.162, 5.775, 18.819], [8.005, 9.046, 18.026], [4.874, 7.116, 20.604], [8.769, 8.747, 15.665], [4.875, 1.865, 20.6], [10.124, 1.822, 22.559], [1.377, 9.84, 20.799], [3.127, 0.454, 21.085], [1.374, 7.118, 20.61], [4.371, 3.145, 17.504], [8.384, 1.853, 18.496], [8.379, 8.368, 22.19], [10.325, 4.539, 17.261], [3.126, 9.516, 22.612], [1.374, 1.867, 20.602], [4.876, 3.116, 22.186], [10.129, 9.515, 22.615], [10.125, 7.073, 22.568], [1.459, 7.254, 18.348], [10.127, 5.706, 21.094], [2.907, 9.601, 16.423], [1.376, 3.118, 22.188], [6.629, 0.453, 21.084], [3.126, 5.706, 21.093], [5.306, 7.344, 14.924], [10.035, 6.709, 14.412], [1.61, 3.375, 17.389], [8.643, 0.788, 16.736], [4.827, 1.521, 18.41], [3.193, 4.592, 16.906], [1.207, 1.754, 18.463], [6.626, 4.264, 22.614], [6.665, 6.23, 18.949], [5.884, 8.027, 16.883], [9.697, 3.494, 15.762], [5.829, 9.294, 14.75], [10.126, 4.263, 22.616], [10.009, 9.679, 17.174], [3.125, 4.264, 22.616], [1.611, 6.755, 14.672], [6.812, 9.858, 16.451], [4.929, 0.845, 14.134], [6.923, 5.405, 12.961], [4.643, 5.952, 16.563], [10.304, 8.358, 18.666], [2.209, 6.933, 12.693], [6.598, 1.129, 15.247], [7.34, 3.716, 14.034], [3.394, 8.002, 15.21], [4.803, 0.038, 17.065]]}, "structure_after_r2SCAN": {"cell_angstrom": [10.5, 10.5, 28.0], "elements": "O Si O O O O Si O O O Si O O Si O O Si Si Si O O Si O O O Si Si O Si O O O Si O O Si Si O O Si O Si O Si O O O O Si Si O O Si O O Si O O Si O O O O O O O Si O O O Si O O O Hf O O O O O Hf O O Hf O O Hf O O O Hf O O O Hf O O O Hf O Hf O O O O O O O O O O O Hf O O Hf Hf Hf O O Hf O O Hf Hf Hf Hf Hf Hf Hf O O O Hf Hf Hf O O O O O O Hf O Yb Zr Zr Yb O O O O O O O", "tags": "01001000101100110111010010110011010010011000100000010010000101110110111111221222111211221221211221211122211212222211212222212122211111112111121211111111111", "positions_angstrom": [[7.891, 5.193, 6.523], [9.368, 1.784, 10.566], [6.822, 0.282, 8.253], [1.609, 0.13, 8.203], [1.866, 1.689, 10.501], [0.536, 1.276, 6.082], [8.693, 3.921, 7.187], [8.406, 7.182, 8.224], [3.309, 9.095, 11.824], [0.491, 7.145, 8.116], [9.049, 4.654, 10.304], [7.834, 1.767, 10.059], [2.058, 3.404, 5.573], [9.74, 7.282, 9.163], [9.899, 6.076, 10.232], [6.77, 8.788, 10.272], [4.563, 2.6, 8.462], [2.1, 8.007, 11.621], [3.874, 3.977, 13.73], [7.692, 4.966, 11.046], [5.439, 8.671, 7.956], [9.751, 9.37, 11.397], [3.94, 5.146, 5.434], [1.858, 6.798, 5.844], [3.112, 3.553, 12.322], [4.308, 0.776, 6.133], [8.885, 6.846, 15.233], [0.702, 8.852, 11.894], [6.03, 9.64, 9.106], [7.02, 7.79, 6.05], [5.782, 10.0, 12.294], [3.917, 1.126, 12.043], [7.302, 1.797, 8.519], [9.676, 8.737, 9.885], [4.41, 7.724, 5.688], [0.564, 7.515, 6.52], [6.826, 8.671, 11.919], [9.622, 7.086, 5.892], [4.414, 2.258, 5.384], [3.162, 2.388, 11.214], [9.662, 0.511, 11.545], [1.221, 1.483, 9.006], [6.127, 2.892, 8.559], [3.434, 6.524, 6.17], [4.927, 5.232, 13.616], [3.928, 3.719, 7.507], [5.436, 10.142, 5.776], [4.317, 1.161, 7.724], [8.194, 6.815, 6.644], [3.628, 3.622, 5.918], [8.135, 2.38, 7.235], [2.781, 4.508, 14.837], [0.884, 2.815, 6.502], [3.536, 6.479, 7.78], [10.137, 1.394, 9.201], [1.424, 10.497, 6.581], [8.848, 4.271, 8.748], [2.868, 0.084, 5.845], [5.616, 8.594, 6.339], [9.746, 3.308, 11.012], [0.703, 9.109, 6.263], [6.189, 7.383, 12.611], [4.571, 2.627, 14.291], [4.752, 10.301, 9.881], [10.112, 3.799, 6.414], [4.116, 2.718, 9.987], [2.59, 6.261, 9.113], [1.507, 2.741, 8.018], [2.233, 4.879, 9.629], [8.418, 8.883, 12.239], [4.37, 10.185, 11.417], [2.364, 7.571, 10.04], [1.487, 5.563, 16.782], [7.395, 6.422, 14.725], [10.235, 0.135, 20.96], [8.488, 9.518, 20.673], [10.176, 0.235, 18.835], [6.736, 9.196, 22.485], [8.486, 6.795, 20.481], [8.483, 1.545, 20.473], [8.067, 2.453, 15.406], [1.346, 0.079, 16.88], [1.21, 8.126, 16.397], [4.984, 8.049, 22.062], [10.249, 5.54, 18.866], [6.765, 0.524, 18.79], [1.484, 8.051, 22.066], [1.484, 4.272, 20.675], [9.069, 5.991, 16.672], [4.984, 9.519, 20.67], [8.484, 2.796, 22.059], [3.127, 0.568, 18.87], [8.485, 4.27, 20.673], [3.344, -0.017, 14.79], [8.566, 6.884, 18.439], [3.236, 1.504, 22.429], [3.239, 6.755, 22.438], [10.138, 2.754, 18.529], [6.735, 5.384, 20.964], [7.628, 2.925, 17.28], [4.974, 6.711, 18.208], [3.304, 8.025, 18.081], [4.982, 4.271, 20.674], [6.731, 6.756, 22.433], [6.734, 1.504, 22.427], [3.267, 5.468, 18.728], [8.129, 8.739, 17.935], [4.981, 6.796, 20.478], [8.886, 8.466, 15.59], [4.982, 1.545, 20.473], [10.231, 1.502, 22.432], [1.484, 9.52, 20.672], [3.234, 0.135, 20.958], [1.481, 6.798, 20.483], [4.491, 2.88, 17.459], [8.515, 1.558, 18.377], [8.486, 8.048, 22.064], [10.436, 4.22, 17.165], [3.233, 9.197, 22.486], [1.481, 1.547, 20.476], [4.983, 2.796, 22.059], [10.236, 9.195, 22.489], [10.232, 6.753, 22.441], [1.558, 6.956, 18.262], [10.234, 5.386, 20.967], [2.998, 9.328, 16.359], [1.483, 2.798, 22.061], [6.736, 0.133, 20.958], [3.233, 5.386, 20.966], [5.384, 7.125, 14.878], [10.1, 6.429, 14.306], [1.735, 3.084, 17.32], [8.782, 0.502, 16.63], [4.916, 1.233, 18.317], [3.299, 4.318, 16.864], [1.318, 1.448, 18.352], [6.734, 3.944, 22.487], [6.771, 5.933, 18.845], [5.954, 7.786, 16.839], [9.882, 3.214, 15.623], [5.934, 9.071, 14.713], [10.234, 3.943, 22.489], [10.11, 9.371, 17.083], [3.232, 3.944, 22.489], [1.673, 6.524, 14.648], [6.909, 9.612, 16.412], [5.007, 0.662, 14.151], [6.983, 5.204, 12.93], [4.74, 5.678, 16.494], [10.402, 8.04, 18.565], [2.202, 6.844, 12.674], [6.678, 0.928, 15.266], [7.446, 3.463, 13.94], [3.494, 7.751, 15.168], [4.871, -0.232, 16.974]]}, "run_times": ["melt and quench of 2 cells with the learned potential PET-MAD, 64 runs (155 atoms): 2,494 to 3,785 s each on 4 vCPUs (AMD EPYC, Intel Xeon).", "r²SCAN relaxation in VASP, 128 runs (155 atoms): 905 to 5,719 s each on 16 vCPUs (AMD EPYC, Intel Xeon).", "HSE06 single point in VASP, 4 runs (155 atoms): 1,157 to 1,692 s each on 16 vCPUs (AMD EPYC, Intel Xeon)."]}